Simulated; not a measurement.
{"formula": "MgSe", "space_group": "P6_3mc", "property": "a calculation that gave no result", "of": {"calculation": "a search for hops corrected by DFT", "settings": {"ion": "Se", "by": "vacancy", "directions": 1}}, "method": {"name": "a search for hops corrected by DFT, for the crystal as relaxed in r²SCAN+rVV10", "program": "UPET 0.3.1, and the DFT code"}, "notes": ["The remaining notes are on the crystal's structure and ground state.", "A real form can lie above another if it is made at high pressure or temperature. DFT can also misrank two forms, as r²SCAN puts rutile above anatase, and hcp Co above bcc.", "The gap in r²SCAN+rVV10 is typically 20 to 30% too narrow, by our tests."], "structure": {"cell": {"a": 4.208, "c": 6.791}, "sites": [["Mg", "2b", "1/3", "2/3", 0], ["Se", "2b", "1/3", "2/3", 0.3787]], "relaxed_in": "r²SCAN+rVV10", "starting_structure": "a calculated one from the Materials Project"}, "ground_state": {"method": "r²SCAN+rVV10", "program": "dft", "energy_above_hull_meV_per_atom": 19, "magnetic_order": "none"}, "notes_on_the_results": {"notes": ["No barrier is given for Se by vacancies, since DFT moves the vacancy's atoms so far from the learned potential's places that it may be another one. The search ran in the learned potential PET-MAD, in a supercell of 48 atoms that repeats every 10.8 Å, with the crystal's lattice held. The vacancy is made by removing Se²⁻, against a uniform background charge. Energies are counted from the vacancy's lowest form, and the potential's values, in the same supercell, are in brackets. Those come from structures that the potential relaxed and DFT didn't. The hop calculated in r²SCAN+rVV10 is one of 4.21 Å along a, with its saddle at 2.02 eV (1.59). DFT's steps broke off before they had settled the saddle at 2.02 eV, so that energy is only the last step's, and is no result. The potential's own energies, on structures that it relaxed and DFT didn't, give 1.59 eV in this supercell. Taken as they stand, DFT's give a path in the ab plane at 2.02 eV. That figure comes from a run that broke down, so it is no result. The potential's own figures are also in doubt, since the top of a hop that may decide the barrier changes from 1.59 to 0.00 eV between supercells of 48 and 192 atoms. So large a fall of the potential's barrier probably isn't an effect of the cell's size. In 16 of 18 such falls that we tested, the saddle had slid off as it was relaxed again in the larger cell. Within one search, any second potential only recalculates the energies, with no atom moved, and its figures aren't given here.", "The remaining notes are on the crystal's structure and ground state.", "The crystal lies 19 meV per atom above another structure of this formula, a measured one (COD 9008673) in space group Fm-3m."]}, "run_times": {"this_calculation": ["The learned potential PET-MAD, relaxations and nudged elastic bands for a vacancy's hops (47 atoms, at least 3 paths, minima and saddles relaxed again with 191 atoms): 7.4 min on 16 vCPUs (AMD EPYC).", "The learned potential PET-MAD, finite-difference Hessian to precondition DFT's steps, 2 runs (47 atoms): 29 to 31 s each on 4 vCPUs (AMD EPYC).", "r²SCAN+rVV10 single point, 19 runs (47 atoms, 1 k-point, charged cell): 59 to 88 s each on 4 vCPUs (AMD EPYC), summing to 22 min.", "Together these used 3.5 vCPU-hours."]}}